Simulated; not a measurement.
{"formula": "FePd3Pt12", "space_group": "P4/mmm", "property": "plasma frequency and Fermi velocity", "method": {"name": "r²SCAN", "program": "The DFT code and BoltzTraP2 26.3.1", "known_error": "In our tests on 28 metals, its plasma frequencies missed the measured ones by 13% in the median and were mostly too high, most of all in the magnets Fe and FeSn, at 1.7 and 2.6 times the measured."}, "notes": ["The sums over the Fermi surface are at 300 K, without spin–orbit coupling. The plasma frequency is Drude's, unscreened. All electrons are taken to have one mean free path λ, which isn't calculated. Correlations that make electrons heavier are left out.", "These are the figures of the magnetic order that is given, and can change much with that order.", "The remaining notes are on the crystal's structure and ground state.", "r²SCAN puts the magnetic metals Cr, Fe and Co too low in energy beside many of their compounds, so one that has been made can seem unstable, most of all where that element is among its competing phases.", "r²SCAN can give a metal moments that are too large, or that the real one lacks, and can choose the wrong order."], "caution": "Some of these results are doubtful; see the notes after them.", "values": {"plasma_frequency_eV": 5.53, "rms_fermi_velocity_1e5_m_per_s": 3.71, "resistivity_times_mean_free_path_1e-16_ohm_m2": 7.17, "lowest_plasma_frequency_eV": 4.93, "highest_plasma_frequency_eV": 5.81, "resistivity_times_mean_free_path_along_best_axis_1e-16_ohm_m2": 6.56, "resistivity_times_mean_free_path_along_worst_axis_1e-16_ohm_m2": 8.81, "spin_polarisation_of_current_percent": 18}, "structure": {"cell": {"a": 3.918, "c": 15.684}, "sites": [["Fe", "1a", 0, 0, 0], ["Pd", "1b", 0, 0, 0.5], ["Pd", "2g", 0, 0, 0.2483], ["Pt", "1c", 0.5, 0.5, 0], ["Pt", "1d", 0.5, 0.5, 0.5], ["Pt", "2h", 0.5, 0.5, 0.2475], ["Pt", "4i", 0, 0.5, 0.1201], ["Pt", "4i", 0, 0.5, 0.3745]], "relaxed_in": "r²SCAN", "starting_structure": "a calculated one from the Alexandria database"}, "ground_state": {"method": "r²SCAN", "program": "dft", "energy_above_hull_meV_per_atom": 3, "magnetic_order": "ferromagnetic"}, "notes_on_the_results": {"notes": ["The plasma frequency is 5.81 eV in the ab plane and 4.93 along c, with a root mean square of 5.53.", "The resistivity times λ is 6.56 × 10⁻¹⁶ Ω m² in the ab plane and 8.81 along c, with a harmonic mean of 7.17.", "The mean plasma frequency is 4.24 eV for the majority spin and 3.55 eV for the minority spin, which add in squares. In these sums the two spins have 0.51 and 0.77 states per eV and atom, with root-mean-square velocities of 4.51 and 3.07 × 10⁵ m/s. With one relaxation time, the current's spin polarisation is 18%, in favour of the majority spin.", "A check of the slopes at some points suggests that the interpolation makes the plasma frequency about 4% too low."]}, "run_times": {"this_property": ["r²SCAN single point with band energies, 75 runs (16 atoms, 1,152 k-points, spin-polarised): from 43 s (bands at 44 k-points) to 6.0 min (bands at 270 k-points) on 16 vCPUs, summing to 2.7 h.", "BoltzTraP2, band interpolation and Boltzmann transport, 5 runs (16 atoms): from 7 s (34 bands, 44 irreducible k-points) to 28 s (36 bands, 1,377 irreducible k-points) on 4 vCPUs (Intel Xeon), summing to 73 s.", "BoltzTraP2, band interpolation and Boltzmann transport, 2 runs (16 atoms, 36 bands): 99 s (3,750 irreducible k-points) and 8.8 min (10,008 irreducible k-points) on 32 vCPUs (AMD EPYC).", "Together these used 49 vCPU-hours."]}}